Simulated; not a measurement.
{"property": "how strain changes a point defect's energies", "host": "fluorite-type CoSi2", "formula": "CoSi2", "defect": "vanadium on a site of Co", "symbol": "V_Co", "method": "Plane-wave PAW DFT, in a supercell of 96 sites with 6×6×6 k-points, Methfessel–Paxton smearing of 0.2 eV and the defect's own symmetry, at 0 K and without vibrations, dispersion or spin–orbit coupling. It started on that site and was rattled and relaxed, and no other site was searched. PBEsol relaxed the atoms to 0.005 eV/Å without strain, and to 0.01 at each strain of the series. r²SCAN and RPBE each moved the atoms again, without strain. Each method has its own lattice and elastic constants, and its cutoff's middle is 390 eV in PBEsol, 570 eV in r²SCAN and 390 eV in RPBE. Each relaxed cell was searched for lower electronic states of that symmetry. A strained one starts from the unstrained structure and magnetic order, so another form may come lower under strain. Dipoles come from the stress less the perfect supercell's, averaged over the defect's own symmetry.", "known_error": "On about 4×4×4 k-points the main method (PBEsol, or RPBE in Fe, Co and Ni) missed 63 measured volumes of solutes and vacancies in elemental metals by just over 25% of their mean size on average, with every clear sign right, which narrowly fails a mark that was set beforehand. It was worst in iron and for both vacancies that were checked, whose contractions came out about twice the measured ones. No compound was checked. The series' departures from straight lines depend on the k-mesh, and are unsure.", "definitions": "Strain and stress are positive in tension. The conventional cell's a lies along x and its b in the plane of x and y, and tensors are listed as xx, yy, zz, yz, xz and xy. The elastic dipole is minus the formation energy's slope in the strain, with the atoms' chemical potentials fixed. The relaxation volume is that energy's slope in the pressure, where 1 Å³ is 6.24 meV/GPa. It's the crystal's change of volume at a fixed number of sites. An atom's listed neighbours are only its nearest, and may leave out bonds that are over about a tenth longer. Under biaxial strain the crystal is a film on the named plane with a free face, and under uniaxial stress a bar along the named direction with free sides, both by linear elasticity. Slopes are for the printed orientation under each equivalent plane or direction. The series takes at each sign the one that lowers the energy most, as if the defect could turn.", "notes": ["In PBEsol a first series tipped the defect into a form that is 0.27 eV lower even without strain, and all its values are for that form."], "host_crystal": {"space_group": "Fm-3m", "a_b_c_Å": {"PBEsol": [5.312, 5.312, 5.312], "r²SCAN": [5.315, 5.315, 5.315], "RPBE": [5.391, 5.391, 5.391]}, "volume_per_atom_Å3": {"PBEsol": 12.49, "r²SCAN": 12.51, "RPBE": 13.05}, "bulk_modulus_GPa": {"PBEsol": 194, "r²SCAN": 197, "RPBE": 171}, "elastic_constants_in_PBEsol_GPa": {"C11": 263, "C12": 160, "C44": 96}}, "structure_in_PBEsol": {"point_group_within_0.04_Å": "4mm", "in_words": "One V has 4 Si at 2.32 Å, and lies 0.78 Å from a site of Co, which in the perfect crystal has 8 neighbours at a mean 2.30 Å. The host's other largest moves are Si by 0.37 Å, Si by 0.37 Å, Si by 0.37 Å and Si by 0.37 Å.", "nearest_atoms_Å": ["V 0.00 0.00 0.00", "Si -1.59 -1.59 -0.61", "Si 1.59 1.59 -0.61", "Si -1.59 1.59 -0.61", "Si 1.59 -1.59 -0.61"]}, "Bader_charges_and_volumes_in_PBEsol": "V +0.56 e and 11.2 Å³; the perfect host's Co -1.17 e and 13.5 Å³; the perfect host's Si +0.58 e and 12.0 Å³", "elastic_dipole_eV": {"PBEsol": [12.9, 12.9, -0.7, 0.0, 0.0, 0.0], "r²SCAN": [13.7, 13.7, -0.4, 0.0, 0.0, 0.0], "RPBE": [12.1, 12.1, 0.0, 0.0, 0.0, 0.0]}, "relaxation_volume_Å3": {"PBEsol": 6.9, "r²SCAN": 7.3, "RPBE": 7.5}, "slopes_of_the_formation_energy": {"meV_per_%_of_biaxial_strain": {"(0 0 1)": {"PBEsol": -267, "r²SCAN": -279, "RPBE": -242}, "(0 1 0), (1 0 0)": {"PBEsol": 36, "r²SCAN": 32, "RPBE": 30}}, "meV_per_%_of_strain_under_uniaxial_stress": {"[1 0 0], [0 1 0]": {"PBEsol": -83, "r²SCAN": -87, "RPBE": -74}, "[0 0 1]": {"PBEsol": 105, "r²SCAN": 107, "RPBE": 93}}}, "agreement_of_the_methods": "Each of the defect's volumes and slopes has 3 methods. Of the 5 that aren't close to zero, they agree on every sign, and their range is a median 13% of the largest size.", "series_in_PBEsol": {"hydrostatic_pressure": {"volume_change_%": [-1.5, 0.0, 1.5], "pressure_GPa": [3.02, 0.0, -2.81], "defect": {"change_in_formation_energy_meV": [126, 0, -125], "mean_distance_from_V_to_its_4_nearest_Si_Å": [2.311, 2.323, 2.336]}}, "biaxial_strain_on_(0 0 1)_unless_another_is_named": {"strain_%": [-2.0, -1.0, 0.0, 1.0, 2.0], "stress_GPa": [-4.57, -2.27, 0.0, 2.28, 4.63], "volume_change_per_unit_strain": 0.78, "defect": {"plane": ["(0 1 0)", "(0 1 0)", null, "(0 0 1)", "(0 0 1)"], "change_in_formation_energy_meV": [-80, -38, 0, -258, -501], "mean_distance_from_V_to_its_4_nearest_Si_Å": [2.32, 2.321, 2.323, 2.336, 2.351]}}, "uniaxial_stress_along_[1 0 0]_unless_another_is_named": {"strain_%": [-1.0, 0.0, 1.0], "stress_GPa": [-1.47, 0.0, 1.36], "volume_change_per_unit_strain": 0.24, "defect": {"direction": ["[0 0 1]", null, "[1 0 0]"], "change_in_formation_energy_meV": [-105, 0, -82], "mean_distance_from_V_to_its_4_nearest_Si_Å": [2.325, 2.323, 2.328]}}}, "run_times": ["PBEsol relaxation, in the DFT code (96 atoms): 62 s on 32 vCPUs (Intel Xeon).", "PBEsol relaxation and search for lower states of the perfect supercell, in the DFT code (96 atoms): 55 s on 16 vCPUs (AMD EPYC).", "PBEsol relaxation and search for lower states, in the DFT code, 2 runs (96 atoms): 214 to 234 s each on 32 vCPUs (AMD EPYC, Intel Xeon).", "PBEsol relaxations and searches for lower states under strain of the perfect supercell, in the DFT code, 5 runs (96 atoms): 101 to 382 s each on 16 vCPUs (AMD EPYC).", "PBEsol relaxations and searches for lower states under strain, in the DFT code, 6 runs (96 atoms): 405 to 1,719 s each on 32 vCPUs (AMD EPYC, Intel Xeon).", "r²SCAN relaxation and search for lower states of the perfect supercell, in the DFT code (96 atoms): 144 s on 16 vCPUs (AMD EPYC).", "r²SCAN relaxation and search for lower states, in the DFT code (96 atoms): 1,440 s on 32 vCPUs (Intel Xeon).", "RPBE relaxation and search for lower states of the perfect supercell, in the DFT code (96 atoms): 84 s on 16 vCPUs (AMD EPYC).", "RPBE relaxation and search for lower states, in the DFT code (96 atoms): 263 s on 32 vCPUs (Intel Xeon)."]}